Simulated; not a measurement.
{"formula": "CuHg2AlSe4", "space_group": "I-4", "property": "band gap under pressure", "method": {"name": "r²SCAN+rVV10, from cells of slightly less and more volume with the shape and atoms relaxed, at 0 K", "program": "dft", "known_error": "In our tests of r²SCAN on nine mostly stiff crystals without moments, the gap's dE/d ln V was on average 1.0 eV from the measured one and its dE/dP 7 meV per GPa, though a soft crystal's error per GPa can be many times that."}, "notes": ["The remaining notes are on the crystal's structure and ground state.", "The ground state's two gaps alone don't show whether spin–orbit coupling has inverted the bands.", "r²SCAN+rVV10 puts Cu's and Ag's filled d levels too high, so such a compound's gap is typically 0.6 to 1.1 eV too narrow, and can close."], "caution": "Some of these results are doubtful; see the notes after them.", "values": {"gap_slope_with_pressure_meV_per_GPa": 49.9, "gap_slope_with_log_volume_eV": -3.13, "least_direct_gap_slope_with_log_volume_eV": -3.13, "hydrostatic_bulk_modulus_GPa": 62.6}, "structure": {"cell": {"a": 5.885, "c": 11.475}, "sites": [["Cu", "2a", 0, 0, 0], ["Hg", "2b", 0, 0, 0.5], ["Hg", "2c", 0, 0.5, 0.25], ["Al", "2d", 0, 0.5, 0.75], ["Se", "8g", 0.21, 0.2506, 0.8758]], "relaxed_in": "r²SCAN+rVV10", "starting_structure": "a calculated one from the Alexandria database"}, "ground_state": {"method": "r²SCAN+rVV10", "program": "dft", "energy_above_hull_meV_per_atom": 7, "band_gap_eV": 0.15, "band_gap_with_spin_orbit_eV": 0.1, "magnetic_order": "none"}, "notes_on_the_results": {"notes": ["With 1% less and more volume (steps of 0.01 in ln V), and the shape and atoms relaxed, the pressure changes by +0.64 and −0.61 GPa, which is a bulk modulus of 62.6 GPa. Each 1% of volume changes a by 0.31% and c by 0.38%.", "The r²SCAN+rVV10 gap changes by +32 meV when squeezed and by −31 meV when stretched, so dE/d ln V is −3.13 eV and dE/dP is 49.9 meV per GPa.", "The gap stays direct, so the least direct gap has nearly the same slope.", "Spin–orbit coupling may invert the bands, and these values, which leave it out, could then be far off."]}, "run_times": {"this_property": ["r²SCAN+rVV10 relaxation in a fixed cell, 5 runs (8 atoms, 200 k-points): from 22 s (1 step) to 51 s (3 steps) on 16 vCPUs, summing to 2.9 min.", "r²SCAN+rVV10 single point with band energies, 3 runs (8 atoms, 128 k-points, bands at 97 k-points): 22 to 26 s each on 16 vCPUs (AMD EPYC), summing to 72 s.", "Together these used 65 vCPU-minutes."]}}